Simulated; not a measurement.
{"property": "formation energy and charge levels of a defect in a 2D semiconductor or insulator", "host": "monolayer MoS₂ (2H) under 2% biaxial tension", "formula": "MoS2", "defect": "a vacancy on a site of S", "symbol": "v_S", "series": ["Atoms on a site of S, in monolayer MoS₂ under 2% biaxial tension, with what is put in changing", "v_S in monolayer MoS₂, with the biaxial strain changing"], "method": "Plane-wave PAW DFT in our DFT code, on a free-standing monolayer that repeats only in its plane, with no symmetry and no vibrations. r²SCAN+rVV10 made 70 rough relaxations in a cell of 48 sites at one k-point, from different sites, remade bonds, random moves and net spins, and from the lowest neutral shapes among 120 relaxations in the learned potential PET-MAD and in another. r²SCAN+rVV10 relaxed the lowest few at each charge in the main cell of 108 sites at Γ, and HSE06, which has no dispersion here, relaxed the lowest few of those, and each charge's shape at the next. r²SCAN+rVV10 also tried HSE06's lowest. rev-vdW-DF2 relaxed only r²SCAN+rVV10's lowest, or failing that HSE06's. Each of these three functionals has its own lattice, which is strained and held. Forces were brought under 0.025 eV/Å. The charges from −2 to +2 were tried. The screened hybrid is a single point on HSE06's structure. It is r²SCAN with a share of exact exchange that follows the sheet's calculated screening, from 6% at short range to 100% at long range. Spin–orbit coupling is only in the values that name it, which are single points with any moment along the normal. Each listed charge's lowest state in the main cell was tested by our DFT code's search for lower electronic states. A charged cell is corrected to a lone defect by our own form of the dielectric-slab correction (after Komsa and others, Phys. Rev. X 4, 031044), with r²SCAN+rVV10's static polarisabilities and the far atoms' potentials.", "lab_check_and_known_error": "This kind missed its lab check for levels, sites and ionisation energies, and passed it for the type of doping. The levels were measured by tunnelling in Mo and W dichalcogenides on substrates, while these sheets are free, and are themselves uncertain by 0.1 to 0.35 eV. With spin–orbit shifts added, HSE06's one-electron levels missed 21 measured depths by 0.30 eV on average (14% of the gap, against a mark of 10%), mostly by being shallower, and ordered 87% of clearly different pairs rightly. Its charge transition levels missed 12 by 0.29 eV (15%), the screened hybrid's by 0.27 (14%), and both ordered only 55% rightly. HSE06 had the measured type of doping in 24 of 26 cases, and the site, shape or spin in 10 of 14, some of them measured on thicker crystals, and two hosts' ionisation energies missed by 3% on average. Before doubtful measurements were set aside those were 25 of 29, 10 of 15 and, for three hosts, 6%. No formation energy was checked against a measurement. In r²SCAN+rVV10, and mostly in Mo and W dichalcogenides, a cell about twice as large moved formation energies and levels by 0.02 eV on average (under 1% of the mean energy or gap), though a shallow carrier's can move by 0.2. In that functional VASP repeated 49 formation energies to 0.02 eV on average (0.7% of their mean size), and 99 levels to under 0.01 eV (0.3% of the gap). In 59 cases from across this kind, a search with three times the starts found an HSE06 state that was over 0.1 eV lower (4% of a typical gap) at 10 of 195 charges, by up to 0.85 eV, though at none in a Mo or W dichalcogenide.", "definitions": "A defect counts as named while its guests stay near their sites and no other atom leaves its own by most of a bond. Other defects of the same atoms, such as swaps, weren't searched in full. Charge transition levels are thermodynamic, between the lowest shapes and spins found at each charge, and include the weakly screened energy of charging a sheet in vacuum. Of the band gaps, only the screened hybrid's and G₀W₀'s have that energy too, so a level just beyond another method's edge (a negative depth) can be inside a free sheet's gap. The screened hybrid's depths can be a few tenths of an eV too large, as its gap is mostly wider than G₀W₀'s and lacks spin–orbit coupling. A substrate or a dielectric would narrow the gap, and make donors and acceptors shallower. A carrier spreads over the cell if its mean weight on the outer half of the atoms is over 60% of that on all. A charge that is only such a carrier isn't counted, and a method that doesn't hold a charge has no value for its levels. A defect that is positive at mid-gap acts as a donor, and one that is negative as an acceptor, while a neutral one may still be a deep trap. There two charges are given where a level lies within 0.1 eV, and a neutral defect's spread carrier counts as given up. The screening length is 2π times the in-plane polarisability. One-electron levels are Kohn–Sham eigenvalues above that method's valence band, aligned by the far atoms with no charge correction. They're among the ten bands on either side of the last filled one, less those that spread over the cell. Without spin or spin–orbit coupling each holds two electrons. HSE06's solid reservoirs have r²SCAN+rVV10's cells, which are scaled to its own minimum unless they hold layers, chains or molecules. In a limit that is rich in one of the host's elements, the monolayer sets the other's, and no further compound is considered. A method in which the monolayer is unstable against its elements has no such limits. Heights count from the bent sheet, and nearest atoms are in Å from the defect's middle, with z along the normal. Moments are Hirshfeld's. A small v is a vacancy.", "notes": ["v_S(-1) has opposed moments in HSE06, which favours them, so it may be a broken-symmetry stand-in for the true spin state. Its largest moment is 0.7 μB there, and 0.6 in r²SCAN+rVV10.", "At the charge +2, r²SCAN+rVV10 didn't hold a further hole at the defect.", "In HSE06 the level to the charge -2 lies well inside the conduction band, and isn't listed.", "In the screened hybrid the charge +1 is stable over less than 0.15 eV, which is within the method's error."], "host_values": {"lattice_constants_Å": {"HSE06": [3.213], "r²SCAN+rVV10": [3.236], "rev-vdW-DF2": [3.233]}, "bonds_in_HSE06_Å": {"Mo–S": [2.4]}, "band_gap_eV": {"HSE06": 1.75, "screened hybrid": 2.24, "r²SCAN+rVV10": 1.29, "rev-vdW-DF2": 1.31, "r²SCAN+rVV10 with spin–orbit coupling": 1.29}, "valence_band_from_the_vacuum_eV": {"HSE06": -6.28, "screened hybrid": -6.51, "r²SCAN+rVV10": -6.02, "rev-vdW-DF2": -6.06, "r²SCAN+rVV10 with spin–orbit coupling": -6.01}, "static_screening_length_in_r²SCAN+rVV10_Å": 43.9, "formation_energy_eV_per_formula_unit": {"HSE06": -2.88, "r²SCAN+rVV10": -2.74, "rev-vdW-DF2": -2.64}}, "formation_energy_when_neutral_eV": {"from α-S": {"HSE06": 3.21, "r²SCAN+rVV10": 3.24, "rev-vdW-DF2": 3.09}, "Mo-rich": {"HSE06": 1.76, "r²SCAN+rVV10": 1.88, "rev-vdW-DF2": 1.77}, "S-rich": {"HSE06": 3.21, "r²SCAN+rVV10": 3.24, "rev-vdW-DF2": 3.09}}, "charge_with_the_Fermi_level_at_mid_gap": {"HSE06": "0", "screened hybrid": "0", "r²SCAN+rVV10": "0", "rev-vdW-DF2": "0"}, "charges_stable_within_the_gap": {"HSE06": [0, -1], "screened hybrid": [1, 0, -1]}, "charge_transition_levels": [{"transition": "(+1/0)", "from_the_vacuum_eV": {"HSE06": -6.45, "screened hybrid": -6.46}, "above_the_valence_band_eV": {"HSE06": -0.17, "screened hybrid": 0.05}, "below_the_conduction_band_eV": {"HSE06": 1.92, "screened hybrid": 2.19}}, {"transition": "(0/-1)", "from_the_vacuum_eV": {"HSE06": -4.86, "screened hybrid": -4.79, "r²SCAN+rVV10": -4.79, "rev-vdW-DF2": -4.7, "r²SCAN+rVV10 with spin–orbit coupling": -4.78}, "above_the_valence_band_eV": {"HSE06": 1.42, "screened hybrid": 1.72, "r²SCAN+rVV10": 1.23, "rev-vdW-DF2": 1.36, "r²SCAN+rVV10 with spin–orbit coupling": 1.23}, "below_the_conduction_band_eV": {"HSE06": 0.33, "screened hybrid": 0.52, "r²SCAN+rVV10": 0.06, "rev-vdW-DF2": -0.05, "r²SCAN+rVV10 with spin–orbit coupling": 0.06}}], "agreement_of_the_methods": "HSE06, r²SCAN+rVV10 and rev-vdW-DF2 agree on the sign of the formation energy from the elements, and span 0.15 eV, or 5% of the largest. HSE06, screened hybrid, r²SCAN+rVV10 and rev-vdW-DF2 agree on its charge at mid-gap. From the vacuum, the 2 functionals' (+1/0) levels span 0.01 eV, or 1% of HSE06's gap. From the vacuum, the 4 functionals' (0/-1) levels span 0.16 eV, or 9% of HSE06's gap.", "states": [{"charge": 1, "method": "HSE06", "net_spin_μB": 1, "structure": "A site of S is empty, and around it Mo–Mo is 3.27 Å, against 3.21 Å in the perfect sheet.", "largest_moments_μB": ["Mo 0.25", "Mo 0.25", "Mo 0.25", "S 0.06"], "one_electron_levels_in_the_gap_eV": {"HSE06": ["1.12 (×2): up, empty, 71% on Mo, 29% on S", "0.50: down, empty, 67% on Mo, 33% on S", "1.47 (×2): down, empty, 74% on Mo, 26% on S"]}, "charge_correction_eV": 0.73, "nearest_atoms": ["Mo 0.00 -1.89 -0.04", "Mo -1.64 0.94 -0.04", "Mo 1.64 0.94 -0.04", "S 0.00 0.00 -1.47", "S -1.59 2.75 1.50", "S 1.58 -2.75 1.50", "S 3.17 0.00 1.50", "S 1.59 2.75 1.50", "S -3.17 0.00 1.50", "S -1.58 -2.75 1.50"]}, {"charge": 0, "method": "HSE06", "net_spin_μB": 0, "structure": "A site of S is empty, and around it Mo–Mo is 3.13 Å, against 3.21 Å in the perfect sheet.", "one_electron_levels_in_the_gap_eV": {"HSE06": ["1.58 (×2): empty, 74% on Mo, 26% on S"], "r²SCAN+rVV10 with spin–orbit coupling": ["1.03 (×2): empty", "1.07 (×2): empty"]}, "nearest_atoms": ["Mo 0.00 -1.81 -0.08", "Mo -1.57 0.90 -0.08", "Mo 1.57 0.90 -0.08", "S 0.00 0.00 -1.60", "S 1.56 2.71 1.48", "S -1.57 -2.71 1.48", "S -1.56 2.71 1.48", "S 1.57 -2.71 1.48", "S 3.13 -0.01 1.48", "S -3.13 -0.01 1.48"]}, {"charge": -1, "method": "HSE06", "net_spin_μB": 1, "structure": "A site of S is empty, and around it Mo–Mo is 3.19 (×2) and 3.28 Å, against 3.21 Å in the perfect sheet.", "largest_moments_μB": ["Mo 0.73", "Mo 0.73", "Mo -0.49", "Mo -0.10"], "one_electron_levels_in_the_gap_eV": {"HSE06": ["0.60: up, filled, 72% on Mo, 28% on S", "0.08: down, filled, 60% on Mo, 40% on S", "0.21: down, filled, 67% on Mo, 33% on S"], "r²SCAN+rVV10 with spin–orbit coupling": ["0.06: filled", "0.19: filled", "0.75: filled"]}, "charge_correction_eV": 0.73, "nearest_atoms": ["Mo 0.00 -1.83 -0.09", "Mo -1.64 0.91 -0.12", "Mo 1.64 0.91 -0.12", "S 0.00 0.01 -1.59", "S -1.57 -2.71 1.48", "S 1.58 -2.71 1.48", "S -1.58 2.71 1.47", "S 1.58 2.71 1.47", "S 3.16 -0.01 1.48", "S -3.16 -0.01 1.48"], "next_states_found": [{"higher_by_eV": {"HSE06": 0.24}, "net_spin_μB": 3, "structure": "A site of S is empty, and around it Mo–Mo is 3.37 Å, against 3.21 Å in the perfect sheet."}]}], "run_times": ["r²SCAN+rVV10 single point in our DFT code (48 atoms): 21 s on 4 vCPUs (Intel Xeon).", "r²SCAN+rVV10 rough relaxations of the search, up to eight in turn, in our DFT code, 20 runs (47 atoms): 20 to 1,335 s each on 4 vCPUs (AMD EPYC, Intel Xeon).", "relaxations with a learned potential, and not DFT (47 atoms): 9 s on one shared H100.", "relaxations with the learned potential PET-MAD, and not DFT (47 atoms): 57 s on 16 vCPUs (Intel Xeon).", "r²SCAN+rVV10 single point in our DFT code, 5 runs (107 to 108 atoms): 36 to 196 s each on 16 vCPUs (AMD EPYC, Intel Xeon, Intel Xeon 6975P-C).", "r²SCAN+rVV10 relaxation in our DFT code, 10 runs (107 atoms): 65 to 392 s each on 16 vCPUs (AMD EPYC, AMD EPYC 9755, Intel Xeon, Intel Xeon Platinum 8488C).", "HSE06 single point in our DFT code (108 atoms): 9 s on one H200.", "HSE06 relaxation in our DFT code, 4 runs (107 atoms): 113 to 1,036 s each on 16 vCPUs (AMD EPYC 9755, Intel Xeon).", "HSE06 relaxation in our DFT code, 5 runs (107 atoms): 13 to 20 s each on one H100.", "HSE06 search for a lower electronic state in our DFT code, 4 runs (107 atoms): 29 to 48 s each on one H100.", "screened hybrid single point in our DFT code (108 atoms): 485 s on 16 vCPUs (AMD EPYC).", "screened hybrid single point with a search for a lower electronic state in our DFT code, 4 runs (107 atoms): 32 to 93 s each on one H100.", "rev-vdW-DF2 single point in our DFT code (108 atoms): 69 s on 16 vCPUs (Intel Xeon).", "rev-vdW-DF2 relaxation with a search for a lower electronic state in our DFT code, 4 runs (107 atoms): 54 to 163 s each on 16 vCPUs (AMD EPYC, Intel Xeon 6975P-C).", "r²SCAN+rVV10 search for a lower electronic state in our DFT code, 4 runs (107 atoms): 222 to 834 s each on 16 vCPUs (AMD EPYC, Intel Xeon, Intel Xeon 6975P-C).", "r²SCAN+rVV10 spin–orbit single point in our DFT code (108 atoms): 188 s on 32 vCPUs (Intel Xeon).", "r²SCAN+rVV10 spin–orbit single point with a search for a lower electronic state in our DFT code, 3 runs (107 atoms): 16 to 32 s each on one H100."]}